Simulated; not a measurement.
{"defect": "a vacancy of O", "place": "2.0 Å from the electrode's outer plane at interface 2", "stack": "monoclinic HfO₂(010) between TiN(001) electrodes with 3.7 more O per nm²", "series": ["A vacancy of O (3-fold in the interior), in a stack of monoclinic HfO₂(010) between TiN(001) electrodes with 3.7 more O per nm², by its depth", "A vacancy of O at the interface, for monoclinic HfO₂ between electrodes, by the electrode", "A vacancy of O (4-fold in the interior), in a stack of monoclinic HfO₂(010) between TiN(001) electrodes with 3.7 more O per nm², by its depth"], "model": "The clean cell has 296 atoms and an area of 107 Å², with sides of 10.6 and 10.7 Å. It repeats the electrode and the oxide with no vacuum, so it's a shorted capacitor with two interfaces, whose outer planes of metal are 21.8 Å apart. The electrode is 5 atomic planes of rock-salt TiN(001). It's strained by +2.5% and −3.0% in the plane, to fit the oxide, which has r²SCAN's lattice. The oxide has 4 O atoms beyond its formula for each interface. From interface 1 to 2, its planes of 8 cations have 12, 16, 16, 16, 16, 16, 16 and 12 O atoms before, between and after them. The learned potential PET-MAD annealed its faces from 2200 K, with springs that kept the electrode whole and the layers from mixing. r²SCAN took the lowest of 3 such stacks, tried 14 local disturbances on it (none of the last round lowered it by over 0.06 eV), and relaxed its atoms and period. It is one model, and a real interface has many structures. ", "method": "Plane-wave PAW DFT, with waves that fade out about a cutoff of 510 eV and end at 561, a shifted 2×2×1 k-mesh and 0.2 eV of Gaussian smearing, extrapolated to none. The meta-GGA r²SCAN relaxed all the atoms. The screened hybrid HSE06, the meta-GGA LAK and the GGA PBEsol are single points on its structures. Each functional's last run had a search for lower electronic states, and a free spin unless a note says otherwise. A hybrid gives the oxide the widest gap of these, and is the least suited to the metal. The learned potential PET-MAD relaxed 8 starts at this site. r²SCAN relaxed 1 of the resulting forms. Before r²SCAN's lowest form was chosen, another learned potential relaxed 64 distortions of the best so far, which gave no new form to try. The lattice is the clean stack's. Every formation energy includes r²SCAN's step to a 4×4×1 mesh, which is −0.02 eV. The oxide's band edges are its bulk's in the same functional, lined up by the potential at its inner atoms. The cell is neutral, so any charge on the defect comes from the electrodes, whose Fermi level sets it. Every value is for this cell's 9.4 × 10¹³ defects per cm², with no correction to a lone defect. Inside the oxide that density favours smaller charges, lowers a positive defect's levels and raises a negative one's. No value has vibrations or temperature.", "known_errors": "Against 10 measured barriers for electrons, in stacks with stoichiometric interfaces, HSE06 was 1.34 eV off on average (42% of their size), mostly too low. That failed our check, as it did no better between like cases than predicting no change. Against 8 measured barriers for electrons, in stacks with oxidised interfaces, HSE06 was 0.80 eV off on average (25% of their size), mostly too low. That failed our check, as it did no better between like cases than predicting no change. A defect's shift of the barrier had the measured sign in 9 of 9 cases in HSE06, as a median over sites, though 7 of those medians were under 0.1 eV. No formation energy or size of a shift was checked. Where this model's barriers differ from a real gate's, a defect inside the oxide can take another charge there, and its energy differs by about its charge times that. In r²SCAN, doubling the cell's area (at one k-point) lowered the formation energies of charged defects inside the oxide by 0.07 to 0.21 eV in HfO₂ (four cases, averaging 3.5% of their mean size) and by 0.4 to 0.5 eV in SiO₂ (three, 23%). It moved two in amorphous Al₂O₃ by −0.1 and +0.7 eV, the second of which had rebuilt the small cell's glass, and two at an interface by up to 0.06 eV. A harder search, from other random starts, agreed within 0.02 eV in 22 of 23 sampled cases, and lowered one O vacancy in a glass by 1.4 eV (23%). Both used only PET-MAD. Further starts from another learned potential lowered 5 of 50 cases by over 0.1 eV, by a median of 0.4 eV (19%) and up to 4.8, and the method says whether this case had those. No search annealed, so a lower form can still be missed, above all in a glass.", "notes": ["In every relaxation with r²SCAN the vacancy hopped or its surroundings rebonded, so those values are of what it became. The place, bonds and peaks given are the first site's, and it may now lie several Å from there.", "In r²SCAN O263 has left its site, 4.5 Å from the electrode's outer plane at interface 2, in the monoclinic HfO₂, for a place 2.6 Å away and 1.9 Å from the electrode's outer plane at interface 2. So the values are of the defect together with that rearrangement.", "In r²SCAN the bonding also changed over 5 Å from the defect (Hf130–O149), which is particular to this model, and the bands' shifts include that dipole."], "conventions": "A formation energy exchanges atoms with O₂ molecules. Edges and peaks count from the Fermi level, and the near atoms' places from the defect, with z rising through the oxide from interface 1 to 2. The barrier runs from the Fermi level to the oxide's conduction edge. The bands' shift fades towards a far electrode because the two are shorted. A peak is one in the density of Kohn–Sham states on the oxide's atoms near the defect, between −5 and +2.8 eV, and isn't a charge transition level. An orbital of both spins that lay wholly on those atoms would count as two states. The energy of moving this site's O atom elsewhere is the vacancy's formation energy plus that of the O in its new place, in a separate cell with r²SCAN's structure, so the two don't interact. A negative scavenging energy means that the electrode's interior would take it. An O that is added at the interface often takes another's site and pushes that one along it or into the oxide, so its energy depends on this model's structure.", "the_site_in_the_clean_stack_in_r²SCAN": [{"atom": "O293", "bonds_angstrom": ["Ti 1.98", "Hf 2.08", "Hf 2.10"], "bader_charge": -1.32}], "formation_energy_eV": {"HSE06": 4.1, "LAK": 4.15, "r²SCAN": 4.0, "PBEsol": 3.49}, "scavenging_energies_eV": {"on an inner site of the electrode's N, which is pushed towards the interface or into it": {"HSE06": 5.12, "LAK": 5.42, "r²SCAN": 4.92, "PBEsol": 4.09}, "in a vacancy of N that the electrode already has": {"HSE06": 0.29, "LAK": -0.03, "r²SCAN": -0.34, "PBEsol": -0.57}}, "moving_its_O_to_the_nearer_interface_eV": {"HSE06": 1.86, "LAK": 1.88, "r²SCAN": 1.65, "PBEsol": 1.37}, "electron_barrier_of_the_clean_interface_eV": {"HSE06": 1.96, "LAK": 1.81, "r²SCAN": 1.71, "PBEsol": 1.47}, "agreement_of_the_functionals": {"formation_energy": "the same sign in all, with a spread of 0.66 eV, or 17% of its mean size"}, "relaxed_structure": {"r²SCAN": {"bonds_angstrom": {"Ti17": {"O263": 1.96, "N33": 2.07, "N12": 2.08, "N13": 2.11, "N6": 2.14, "N5": 2.16}, "Hf273": {"O269": 1.94, "O281": 2.0, "O263": 2.02, "O268": 2.03, "O258": 2.14}, "Hf279": {"O296": 2.02, "O263": 2.04, "O267": 2.11, "O271": 2.18, "O295": 2.25, "O285": 2.31, "N6": 2.54}}, "distances_across_the_vacancy_angstrom": {"Hf273–Hf279": {"now": 3.45, "clean": 3.44}, "Ti17–Hf279": {"now": 3.31, "clean": 3.52}, "Ti17–Hf273": {"now": 3.6, "clean": 3.66}}, "new_bonds_between_host_atoms_angstrom": {"N1–Hf277": 2.64, "N6–Hf279": 2.54, "N11–Hf280": 2.64, "Ti17–O263": 1.96, "Hf251–O271": 2.28, "Hf277–O282": 2.44, "Hf278–O294": 2.46, "Hf279–O295": 2.25, "Hf280–O285": 2.39}, "broken_bonds_angstrom": {"Hf130–O149": 3.09, "Hf251–O263": 4.26, "Hf253–O263": 4.18, "Hf256–O271": 3.71, "O265–Hf275": 3.03, "O268–Hf280": 2.9, "O269–Hf277": 3.26}, "largest_move_of_a_host_atom_angstrom": {"within 5 Å": 2.63, "beyond": 0.55}, "near_atoms_angstrom": {"O263": [0.09, -0.02, 0.06], "Hf279": [-1.73, 0.57, -0.64], "Ti17": [0.18, 0.07, 2.02], "Hf273": [1.28, -1.02, -1.23], "O271": [-0.4, 1.28, -2.22], "N6": [-1.9, 0.52, 1.89], "O269": [-0.31, -1.58, -2.2], "O295": [-2.4, -1.51, -0.11], "N13": [-0.14, -2.02, 2.07], "O296": [-1.47, 2.5, -0.1], "O286": [2.55, 1.63, -0.03], "N5": [0.49, 2.21, 2.03], "N12": [2.22, -0.34, 2.05], "O281": [2.1, -2.38, -0.01], "Ti18": [-2.22, -1.59, 1.96], "O268": [2.4, 0.19, -2.43], "Hf275": [0.06, 3.18, -1.34], "O267": [-2.83, 0.04, -2.37], "O285": [-3.97, 0.73, -0.11], "N33": [0.16, 0.09, 4.08], "O258": [2.39, -2.33, -2.51]}}}, "electrons": {"HSE06": {"oxide_edges_nearest_the_defect_in_the_clean_stack_eV": {"valence": -3.72, "conduction": 1.96}, "those_edges_as_the_layer_of_defects_shifts_them_eV": {"valence": -3.85, "conduction": 1.83}, "peaks_that_it_adds_in_that_gap": "none found", "bader_electrons_gained_by_the_electrode": 1.14, "bader_charges": {"Ti17": 2.04, "Hf273": 2.74, "Hf279": 2.73}, "their_changes_from_the_clean_stack": {"Ti17": -0.04, "Hf273": -0.04, "Hf279": -0.02}, "spin_on_the_near_atoms_muB": 0.0, "shift_of_the_oxide's_bands_eV_by_distance_from_that_interface": {"5 Å": -0.17, "8 Å": -0.11, "11 Å": -0.06, "14 Å": 0.02, "18 Å": 0.07}}, "LAK": {"oxide_edges_nearest_the_defect_in_the_clean_stack_eV": {"valence": -2.99, "conduction": 1.81}, "those_edges_as_the_layer_of_defects_shifts_them_eV": {"valence": -3.16, "conduction": 1.64}, "peaks_that_it_adds_in_that_gap": "none found", "bader_electrons_gained_by_the_electrode": 1.13, "bader_charges": {"Ti17": 2.05, "Hf273": 2.73, "Hf279": 2.73}, "their_changes_from_the_clean_stack": {"Ti17": -0.03, "Hf273": -0.04, "Hf279": -0.02}, "spin_on_the_near_atoms_muB": 0.0, "shift_of_the_oxide's_bands_eV_by_distance_from_that_interface": {"5 Å": -0.2, "8 Å": -0.14, "11 Å": -0.09, "14 Å": -0.02, "18 Å": 0.04}}, "r²SCAN": {"oxide_edges_nearest_the_defect_in_the_clean_stack_eV": {"valence": -2.87, "conduction": 1.71}, "those_edges_as_the_layer_of_defects_shifts_them_eV": {"valence": -3.03, "conduction": 1.55}, "peaks_that_it_adds_in_that_gap": "none found", "bader_electrons_gained_by_the_electrode": 1.11, "bader_charges": {"Ti17": 1.99, "Hf273": 2.69, "Hf279": 2.68}, "their_changes_from_the_clean_stack": {"Ti17": -0.03, "Hf273": -0.04, "Hf279": -0.02}, "spin_on_the_near_atoms_muB": 0.0, "shift_of_the_oxide's_bands_eV_by_distance_from_that_interface": {"5 Å": -0.2, "8 Å": -0.13, "11 Å": -0.09, "14 Å": -0.01, "18 Å": 0.04}}, "PBEsol": {"oxide_edges_nearest_the_defect_in_the_clean_stack_eV": {"valence": -2.5, "conduction": 1.47}, "those_edges_as_the_layer_of_defects_shifts_them_eV": {"valence": -2.65, "conduction": 1.33}, "peaks_that_it_adds_in_that_gap": "none found", "bader_electrons_gained_by_the_electrode": 1.04, "bader_charges": {"Ti17": 1.88, "Hf273": 2.58, "Hf279": 2.57}, "their_changes_from_the_clean_stack": {"Ti17": -0.04, "Hf273": -0.04, "Hf279": -0.02}, "spin_on_the_near_atoms_muB": 0.0, "shift_of_the_oxide's_bands_eV_by_distance_from_that_interface": {"5 Å": -0.18, "8 Å": -0.13, "11 Å": -0.08, "14 Å": -0.02, "18 Å": 0.03}}}, "run_times": ["search of the defect's forms with the learned potential PET-MAD, 5 runs (295 to 297 atoms): 111 to 338 s each on 16 vCPUs (AMD EPYC, Intel Xeon).", "relaxation with r²SCAN, 19 runs (295 to 297 atoms): 136 to 879 s each on 16 vCPUs (AMD EPYC).", "single point with r²SCAN, 12 runs (295 to 297 atoms): 256 to 1,535 s each on 32 vCPUs (AMD EPYC).", "relaxations with a learned potential, and not DFT, 5 runs (295 to 297 atoms): 9 to 16 s each on one shared H100.", "single point with HSE06, 2 runs (296 atoms): 221 to 417 s each on one H100.", "single point with HSE06, 4 runs (295 to 297 atoms): 219 to 282 s each on one H200.", "single point with LAK, 6 runs (295 to 297 atoms): 723 to 1,495 s each on 32 vCPUs (AMD EPYC).", "single point with PBEsol, 6 runs (295 to 297 atoms): 440 to 1,119 s each on 32 vCPUs (AMD EPYC).", "survey of an interstitial's places with the learned potential PET-MAD, 2 runs (297 atoms): 100 to 142 s each on 16 vCPUs (AMD EPYC)."]}